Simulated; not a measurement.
{"formula": "Li4Cr2(HPO4)3(PO4)", "space_group": "P1", "property": "orbital make-up of the electronic states", "method": {"name": "r²SCAN+U (U = 1 eV on Cr), with Löwdin's projections of the states", "program": "our DFT code", "known_error": "In our tests on eleven compounds of Cr to Ni, VASP's U, which acts on other orbitals than our DFT code's, gave the d states 1 to 9 points more of the valence edge, in one made the lowest empty state another band's, and moved the d states' centre up by up to 0.4 eV and the anion's p down by up to 0.6 in the five where those were compared, while another choice of orbitals often changes a share by 10 to 60% of itself."}, "notes": ["Our DFT code projects the states on free atoms' orbitals, made orthogonal by Löwdin's method, and our own script averages over energy, so counts and shares are approximate.", "A shell's centre is the mean energy of the middle 80% of its filled states, over all its element's atoms, and its marks are the means around their 10% and 90% points. Its count includes its share of the bonds, so a formally empty shell has one too.", "Energies are from the valence-band top, and states are counted down to −12 eV. A shell may have gaps between its marks, so its centre is a mean and needn't be a level. Weight in a distant band can pull a mark far out, and the centre too.", "The U lowers the filled states of the shell that it acts on and raises the empty ones, so these figures depend on its size.", "The shares of the highest filled and the lowest empty state are means over any states that are degenerate with them. Those within 0.3 eV can differ, since a flatter band nearby can outweigh that state.", "The rest of the states lies in shells that aren't named, such as most elements' outer s, or in no orbital, as between the atoms. Most metals' empty p shells aren't projected on, so their neighbours' counts and shares take in part of that weight.", "The remaining notes are on the crystal's structure and ground state.", "In our tests on oxides, the gap in r²SCAN with a U missed measured ones by 0.5 eV on average, and was about as often too wide as too narrow.", "r²SCAN+U can choose the wrong magnetic order, or give one to a crystal that really has none."], "caution": "Some of these results are doubtful; see the notes after them.", "structure": {"cell": {"a": 4.902, "b": 7.535, "c": 8.223, "alpha": 88.15, "beta": 87.83, "gamma": 74.47}, "sites": [["Li", "1a", 0, 0, 0], ["Li", "1a", 0.2248, 0.6721, 0.2588], ["Li", "1a", 0.5643, 0.5191, 0.7719], ["Li", "1a", 0.7198, 0.1577, 0.4908], ["Cr", "1a", 0.1178, 0.8314, 0.6336], ["Cr", "1a", 0.6192, 0.3361, 0.1326], ["H", "1a", 0.057, 0.3302, 0.5719], ["H", "1a", 0.2361, 0.3976, 0.7563], ["H", "1a", 0.5782, 0.855, 0.1431], ["P", "1a", 0.2441, 0.0751, 0.2838], ["P", "1a", 0.4953, 0.1014, 0.8037], ["P", "1a", 0.7372, 0.5675, 0.4592], ["P", "1a", 0.9984, 0.5968, 0.9851], ["O", "1a", 0.1264, 0.6123, 0.8115], ["O", "1a", 0.1252, 0.0298, 0.448], ["O", "1a", 0.2346, 0.4884, 0.0959], ["O", "1a", 0.2759, -0.0016, 0.838], ["O", "1a", 0.3594, 0.2885, 0.699], ["O", "1a", 0.3828, 0.8847, 0.1994], ["O", "1a", 0.4702, 0.18, 0.3008], ["O", "1a", 0.5059, 0.6711, 0.576], ["O", "1a", 0.6136, 0.5143, 0.306], ["O", "1a", 0.6137, 0.162, 0.9563], ["O", "1a", 0.7304, 0.0035, 0.6864], ["O", "1a", 0.7716, 0.4893, 0.9687], ["O", "1a", 0.852, 0.3756, 0.5608], ["O", "1a", 0.8745, 0.7855, 0.0581], ["O", "1a", 0.9727, 0.6575, 0.4302], ["O", "1a", 1.0067, 0.1755, 0.172]], "relaxed_in": "r²SCAN+U (U = 1 eV on Cr)", "starting_structure": "a calculated one from the Materials Project"}, "values": {"filled_shells": {"Cr 3d": {"electrons_per_atom": 4.2, "centre_eV": -3.35, "lower_mark_eV": -7.7, "upper_mark_eV": -0.6}, "H 1s": {"electrons_per_atom": 0.2, "centre_eV": -9.81, "lower_mark_eV": -11.9, "upper_mark_eV": -6.2}, "P 3p": {"electrons_per_atom": 1.0, "centre_eV": -8.08, "lower_mark_eV": -9.8, "upper_mark_eV": -5.3}, "O 2p": {"electrons_per_atom": 4.9, "centre_eV": -5.9, "lower_mark_eV": -9.2, "upper_mark_eV": -3.7}}, "shares_within_0.3_eV_of_the_valence_band_top_percent": {"Cr 3d": 78, "O 2p": 14, "P 3p": 1, "the rest": 7}, "shares_within_0.3_eV_of_the_conduction_band_bottom_percent": {"Cr 3d": 69, "O 2p": 17, "P 3p": 1, "the rest": 12}, "shares_of_the_highest_filled_state_percent": {"Cr 3d": 78, "O 2p": 15, "P 3p": 1, "the rest": 7}, "shares_of_the_lowest_empty_state_percent": {"Cr 3d": 69, "O 2p": 16, "P 3p": 1, "the rest": 13}, "other_spins_edge_below_the_valence_band_top_eV": 3.34, "other_spins_edge_above_the_conduction_band_bottom_eV": 0.91, "top_and_bottom_have_opposite_spins": false}, "ground_state": {"method": "r²SCAN+U", "program": "our DFT code", "energy_above_hull_meV_per_atom": 43, "magnetic_order": "ferromagnetic", "kind_of_order_is_decided_in_this_method": false}, "notes_on_the_results": {"notes": ["What a shell has below the lowest energy that is counted, as in the 2s bands of N, O and F, is left out, so its count can be short. That limit may run through a band here, so the marks and centres of H 1s may depend on it.", "The remaining notes are on the crystal's structure and ground state.", "Started from a learned potential's guess instead, DFT relaxes the crystal into another form, with space group P1 and 10.11 Å³ per atom, which is 6 meV per atom lower, and which the energy above the hull doesn't count.", "The magnetic order is undecided, since the lowest states are too close to rank with confidence.", "The electrons with a U may settle in several states, and this is the lowest that a search found in this cell."]}, "run_times": {"this_property": ["Our DFT code, r²SCAN+U single point with density of states (29 atoms, 96 k-points, 672-point k-mesh for the density of states, spin-polarised): 9.1 min on 16 vCPUs (Intel Xeon)."]}}